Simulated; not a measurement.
{"formula": "MgSn(SO4)3", "space_group": "R3c", "property": "band gap under pressure", "method": {"name": "r²SCAN, from cells of slightly less and more volume with the shape and atoms relaxed, at 0 K", "program": "dft", "known_error": "In our tests of r²SCAN on nine mostly stiff crystals without moments, the gap's dE/d ln V was on average 1.0 eV from the measured one and its dE/dP 7 meV per GPa, though a soft crystal's error per GPa can be many times that."}, "notes": ["The slopes leave out spin–orbit coupling, which can change them.", "The remaining notes are on the crystal's structure and ground state.", "The gap in r²SCAN is typically 20 to 30% too narrow, by our tests."], "caution": "Some of these results are doubtful; see the notes after them.", "structure": {"cell": {"a": 8.653, "c": 21.857}, "sites": [["Mg", "6a", 0, 0, -0.0047], ["Sn", "6a", 0, 0, 0.208], ["S", "18b", -0.004, 0.2895, 0.1026], ["O", "18b", 0.0249, 0.1915, 0.7677], ["O", "18b", 0.0038, 0.1944, 0.0496], ["O", "18b", 0.1523, 0.4502, 0.8268], ["O", "18b", 0.1534, 0.4625, 0.109]], "relaxed_in": "r²SCAN", "starting_structure": "a calculated one from the Materials Project"}, "values": {"gap_slope_with_pressure_meV_per_GPa": 126, "gap_slope_with_log_volume_eV": -4.66, "least_direct_gap_slope_with_log_volume_eV": -4.66, "hydrostatic_bulk_modulus_GPa": 37.0}, "ground_state": {"method": "r²SCAN", "program": "dft", "energy_above_hull_meV_per_atom": 0, "band_gap_eV": 3.44, "band_gap_with_spin_orbit_eV": 3.44, "magnetic_order": "none"}, "notes_on_the_results": {"notes": ["With 2% less and more volume (steps of 0.02 in ln V), and the shape and atoms relaxed, the pressure changes by +0.78 and −0.70 GPa, which is a bulk modulus of 37.0 GPa. Each 1% of volume changes a by −0.01% and c by 1.01%.", "The r²SCAN gap changes by +103 meV when squeezed and by −84 meV when stretched, so dE/d ln V is −4.66 eV and dE/dP is 125.9 meV per GPa.", "The gap stays direct, so the least direct gap has nearly the same slope.", "Its elastic constants didn't settle whether the structure is mechanically stable, and these results are for it with its symmetry kept."]}, "run_times": {"this_property": ["r²SCAN relaxation in a fixed cell, 7 runs (34 atoms, 108 k-points): from 27 s (4 steps) to 42 s (6 steps) on 16 vCPUs (AMD EPYC), summing to 4.3 min.", "r²SCAN single point with band energies, 3 runs (34 atoms, bands at 24 k-points): from 14 s to 16 s (both of those: 3×3×3 k-mesh) on 16 vCPUs (AMD EPYC), summing to 45 s.", "Together these used 80 vCPU-minutes."]}}